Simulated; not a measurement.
{"material": "amorphous SiO₂/largely crystalline HfO₂ with an oxide layer of Ca", "family": "dipole layers between amorphous silica and largely crystalline hafnia", "design": {"dopant": "Ca", "codopant": null, "share": 50}, "added_cations_1e14_per_cm2": {"Ca": 7.26}, "method": "Learned potentials made this structure. NEP89 quenched the two films, and PET-MAD relaxed them, and then, with every mass set to 25 u, melted the middle of the stack at 5000 K, held it at 3200 K for 4.5 ps, cooled it to 1400 K in 9 ps and then to 100 K, and relaxed it. r²SCAN at 500 eV (PAW, Γ point, dipole correction) then relaxed it for up to 12 steps, towards 0.12 eV/Å. Atoms tagged 0 stayed where the potentials put them, and those tagged 2 moved as one body. The undoped stacks' and crystalline oxides' values were calculated beforehand in the DFT code, with the same PAW files. A threshold shift is the vacuum step of a blank, which is the same stack with a layer of HfO₂, less this stack's.", "check_against_measurements": "This method missed its check: for six elements, differences between mean shifts were 0.32 V off, where 0.25 was allowed and predicting no change gives 0.44. That supports a large change's direction, and not its size. The other quantities are unchecked. No measured shift was compared for Ca.", "limits": "There is no silicon channel, gate metal or fixed charge, and the layer was put at the interface by hand. The potentials have no explicit long-range electrostatics. PET-MAD's energies favour large dipoles more than r²SCAN's do, so it probably exaggerates differences between layers. The slab's free faces can set its gap. The melt's height is fixed by an assumed volume for each oxide, which the added thickness mostly repeats.", "note": "This is one small glass. Its step scatters from glass to glass by 0.6 to 1.2 V, depending on the layer, so only the mean of many is a prediction. A state's shares are as the DFT code divides it among the atoms, and another division would give other shares.", "zero_of_the_shifts": "The blank only adds HfO₂ to HfO₂, which should shift nothing, yet its vacuum step lies 0.26 ± 0.05 V from that of the stack with no layer, for an unknown cause. So the zero of these shifts is unsure by about that much, and those from the blank were mostly more negative than the measured ones.", "threshold_shift_of_all_cells_V": {"mean": -0.842, "standard_error": 0.079, "cells": 128, "mean_from_the_stack_with_no_layer": -0.578}, "r2SCAN": {"vacuum_step_hafnia_less_silica_eV": -0.111, "slab_gap_eV": 4.059, "highest_filled_state_shares": {"O": 0.95, "Si": 0.0, "Hf": 0.05, "Ca": 0.0}, "lowest_empty_state_shares": {"O": 0.67, "Si": 0.18, "Hf": 0.07, "Ca": 0.09}, "threshold_shift_V": -1.534, "largest_force_left_eV_per_angstrom": 0.101, "dopants": {"Ca": {"effective_coordination_number": 4.87, "oxygen_bond_angstrom": 2.339, "share_of_its_oxygens_on_Si": 0.41, "share_of_its_oxygens_on_Hf": 0.69}}, "Si_O_Si_bridges": 42, "oxygens_on_one_Si": 12, "O_O_bonds": 0}, "structure_from_the_learned_potentials": {"cell_angstrom": [10.5, 10.5, 28.0], "elements": "O Si Si O O Si Si O O Si O O Si O O O O O Si O O O O O O O O O Si O O Si O O O Si Si O O O Si O O O Si O O Si O O Si Si Si O Si O O O O Si O O Si Si Si O Si Si O O O O O O Hf O Hf Hf O O O O Hf Hf O Hf O O O O O O Hf Hf O O Hf Hf O O Hf O O Hf Hf O O O O Hf Hf O O Hf O O Hf O O O O O Hf O O Hf O Hf O Hf O O O O Hf O O O Hf O O O O Hf O Ca O Ca O Ca Ca O O O Ca Ca Ca Ca O O", "tags": "0111010000010110100011110101010100000000111101111010001110010101110110011122112221212211122212112211221222211112112111221212121112222212112211211111111111111111", "positions_angstrom": [[0.079, 10.281, 7.388], [6.389, 2.311, 13.342], [6.815, 4.412, 11.284], [0.747, 3.561, 9.554], [1.404, 2.57, 7.184], [6.467, 2.664, 8.867], [5.028, 10.358, 6.752], [2.867, 2.865, 5.074], [10.083, 4.404, 7.408], [9.795, 4.608, 5.796], [2.537, 8.238, 8.156], [7.332, 1.544, 9.795], [1.362, 2.436, 5.562], [8.898, 10.123, 11.381], [3.924, 10.399, 10.451], [9.0, 10.304, 5.229], [8.292, 4.415, 11.798], [5.268, 10.115, 8.331], [1.043, 3.939, 7.984], [8.203, 4.44, 5.445], [8.574, 9.293, 9.074], [6.053, 5.91, 11.272], [4.0, 5.888, 17.094], [9.137, 7.356, 10.996], [4.459, 1.349, 6.448], [8.709, 4.737, 16.503], [0.972, 0.906, 5.172], [5.059, 7.929, 9.795], [0.024, 10.211, 5.75], [1.57, 5.193, 12.189], [4.045, 9.175, 6.219], [3.732, 1.564, 10.151], [6.815, 3.069, 7.228], [0.403, 8.743, 5.229], [2.076, 5.134, 7.589], [9.358, 0.05, 8.44], [3.682, 5.298, 7.811], [0.218, 3.483, 5.036], [10.279, 6.094, 5.346], [7.656, 1.917, 5.109], [4.781, 6.464, 10.424], [0.423, 8.991, 9.82], [5.892, 3.42, 12.225], [2.26, 1.507, 9.443], [0.621, 7.326, 5.969], [4.146, 5.432, 9.358], [2.302, 4.801, 15.608], [5.158, 9.539, 9.825], [6.375, 9.854, 10.861], [2.228, 7.192, 5.758], [9.366, 8.787, 10.443], [4.264, 2.882, 5.92], [7.805, 0.562, 5.974], [8.265, 0.832, 7.519], [3.802, 5.435, 15.485], [4.92, 2.158, 9.188], [6.701, 4.034, 9.68], [6.435, 10.212, 5.97], [4.238, 3.925, 7.177], [2.06, 6.609, 11.642], [4.31, 6.599, 7.057], [1.467, 6.707, 10.043], [3.308, 7.849, 6.767], [0.809, 1.937, 10.074], [1.13, 7.849, 8.876], [10.041, 1.167, 9.408], [7.058, 3.302, 5.657], [7.5, 0.505, 11.05], [3.707, 6.711, 11.612], [5.545, 3.432, 5.04], [0.199, 7.421, 7.554], [7.432, 1.305, 12.472], [8.007, 9.334, 17.248], [4.332, 3.759, 19.298], [4.247, 3.793, 21.439], [0.365, 3.796, 22.913], [3.547, 9.205, 18.442], [2.139, 8.356, 14.453], [5.663, 5.548, 20.956], [3.133, 5.543, 21.151], [2.807, 0.292, 22.961], [3.692, 6.858, 14.684], [6.911, 2.042, 22.539], [9.064, 5.459, 18.399], [8.384, 5.544, 21.151], [6.912, 9.042, 22.539], [2.841, 9.797, 16.208], [1.956, 10.353, 18.921], [0.485, 5.068, 17.796], [8.056, 7.292, 22.963], [5.616, 3.796, 22.911], [5.66, 2.046, 20.954], [4.766, 10.427, 15.352], [1.662, 9.041, 22.541], [5.216, 1.409, 13.977], [6.093, 3.987, 17.508], [1.662, 5.542, 22.541], [4.248, 7.293, 21.44], [1.077, 7.295, 15.75], [0.72, 1.743, 11.655], [1.662, 2.042, 22.539], [0.366, 0.296, 22.912], [4.848, 4.432, 14.844], [9.499, 3.793, 21.439], [9.498, 7.295, 21.439], [0.365, 7.298, 22.915], [0.411, 2.047, 20.956], [6.986, 6.486, 18.064], [0.04, 9.74, 16.989], [6.763, 8.052, 16.492], [5.278, 5.579, 18.759], [3.134, 9.042, 21.151], [9.52, 1.164, 15.422], [6.872, 4.53, 15.735], [8.057, 0.292, 22.962], [9.132, 3.858, 19.376], [0.331, 9.044, 18.825], [4.627, 1.421, 16.781], [2.806, 7.29, 22.964], [3.133, 2.045, 21.15], [6.703, 6.47, 15.177], [8.384, 9.044, 21.151], [9.037, 0.678, 17.309], [2.808, 3.792, 22.965], [0.965, 9.982, 14.107], [9.497, 0.294, 21.438], [5.173, 9.032, 17.193], [1.835, 6.261, 17.174], [3.799, 9.447, 13.793], [4.247, 0.294, 21.438], [5.615, 0.297, 22.912], [0.413, 5.548, 20.957], [8.384, 2.044, 21.149], [5.615, 7.296, 22.914], [1.183, 0.6, 15.848], [0.412, 9.046, 20.955], [6.295, 9.183, 14.87], [7.253, 1.326, 18.13], [6.912, 5.542, 22.541], [5.662, 9.046, 20.956], [1.978, 7.82, 18.411], [9.647, 7.335, 19.212], [8.058, 3.792, 22.964], [5.461, 2.122, 18.383], [1.642, 7.87, 12.549], [9.757, 0.945, 13.242], [7.284, 3.043, 14.471], [1.687, 2.076, 19.147], [4.418, 7.366, 19.306], [0.207, 3.621, 15.923], [10.043, 5.284, 10.984], [1.663, 2.079, 14.601], [3.548, 2.163, 11.607], [4.611, 0.3, 19.296], [2.887, 3.504, 13.3], [5.461, 7.589, 13.461], [2.488, 0.278, 12.447], [6.987, 9.774, 19.25], [9.489, 0.08, 19.298], [0.463, 1.875, 17.339]]}, "structure_after_r2SCAN": {"cell_angstrom": [10.5, 10.5, 28.0], "elements": "O Si Si O O Si Si O O Si O O Si O O O O O Si O O O O O O O O O Si O O Si O O O Si Si O O O Si O O O Si O O Si O O Si Si Si O Si O O O O Si O O Si Si Si O Si Si O O O O O O Hf O Hf Hf O O O O Hf Hf O Hf O O O O O O Hf Hf O O Hf Hf O O Hf O O Hf Hf O O O O Hf Hf O O Hf O O Hf O O O O O Hf O O Hf O Hf O Hf O O O O Hf O O O Hf O O O O Hf O Ca O Ca O Ca Ca O O O Ca Ca Ca Ca O O", "tags": "0111010000010110100011110101010100000000111101111010001110010101110110011122112221212211122212112211221222211112112111221212121112222212112211211111111111111111", "positions_angstrom": [[0.079, 10.281, 7.388], [6.399, 2.491, 13.194], [6.83, 4.561, 11.184], [0.749, 3.575, 9.543], [1.404, 2.57, 7.184], [6.478, 2.718, 8.847], [5.028, 10.358, 6.752], [2.867, 2.865, 5.074], [10.083, 4.404, 7.408], [9.795, 4.608, 5.796], [2.537, 8.238, 8.156], [7.3, 1.566, 9.761], [1.362, 2.436, 5.562], [8.858, 10.142, 11.342], [3.976, 10.628, 10.496], [9.0, 10.304, 5.229], [8.269, 4.558, 11.79], [5.268, 10.115, 8.331], [1.043, 3.939, 7.984], [8.203, 4.44, 5.445], [8.556, 9.295, 9.048], [6.072, 6.049, 11.144], [4.094, 6.225, 16.863], [9.139, 7.375, 10.968], [4.459, 1.349, 6.448], [8.819, 5.096, 16.173], [0.972, 0.906, 5.172], [4.838, 8.05, 9.916], [0.024, 10.211, 5.75], [1.418, 5.292, 12.213], [4.045, 9.175, 6.219], [3.708, 1.731, 10.056], [6.815, 3.069, 7.228], [0.403, 8.743, 5.229], [2.076, 5.134, 7.589], [9.358, 0.05, 8.44], [3.682, 5.298, 7.811], [0.218, 3.483, 5.036], [10.279, 6.094, 5.346], [7.656, 1.917, 5.109], [4.703, 6.516, 10.424], [0.401, 9.019, 9.784], [5.875, 3.566, 12.068], [2.239, 1.51, 9.368], [0.621, 7.326, 5.969], [4.145, 5.46, 9.342], [2.412, 5.13, 15.37], [5.095, 9.644, 9.861], [6.364, 9.866, 10.862], [2.228, 7.192, 5.758], [9.353, 8.806, 10.419], [4.264, 2.882, 5.92], [7.805, 0.562, 5.974], [8.265, 0.832, 7.519], [3.9, 5.786, 15.272], [4.923, 2.25, 9.097], [6.779, 4.109, 9.601], [6.435, 10.212, 5.97], [4.238, 3.925, 7.177], [1.988, 6.656, 11.631], [4.31, 6.599, 7.057], [1.446, 6.723, 10.016], [3.308, 7.849, 6.767], [0.807, 1.946, 10.039], [1.12, 7.87, 8.867], [10.024, 1.192, 9.383], [7.058, 3.302, 5.657], [7.474, 0.544, 11.021], [3.639, 6.558, 11.635], [5.545, 3.432, 5.04], [0.199, 7.421, 7.554], [7.425, 1.413, 12.397], [8.13, 9.745, 16.896], [4.417, 4.136, 18.979], [4.355, 4.182, 21.118], [0.473, 4.185, 22.593], [3.644, 9.569, 18.158], [2.182, 8.634, 14.255], [5.771, 5.937, 20.636], [3.241, 5.932, 20.83], [2.915, 0.681, 22.641], [3.777, 7.206, 14.49], [7.019, 2.431, 22.219], [9.161, 5.83, 18.081], [8.492, 5.932, 20.831], [7.02, 9.431, 22.219], [2.978, 10.052, 16.058], [2.052, 10.756, 18.573], [0.582, 5.39, 17.522], [8.164, 7.681, 22.642], [5.724, 4.185, 22.591], [5.768, 2.435, 20.633], [4.84, 10.692, 15.169], [1.77, 9.43, 22.22], [5.14, 1.656, 13.728], [6.227, 4.364, 17.23], [1.77, 5.931, 22.221], [4.356, 7.682, 21.12], [1.119, 7.601, 15.568], [0.704, 1.782, 11.61], [1.77, 2.431, 22.219], [0.474, 0.685, 22.592], [4.946, 4.801, 14.593], [9.607, 4.182, 21.119], [9.606, 7.684, 21.119], [0.473, 7.687, 22.595], [0.519, 2.436, 20.635], [7.109, 6.872, 17.761], [0.119, 10.122, 16.693], [6.918, 8.406, 16.2], [5.405, 5.958, 18.479], [3.242, 9.431, 20.831], [9.721, 1.678, 15.188], [6.976, 4.865, 15.45], [8.165, 0.681, 22.641], [9.188, 4.235, 19.05], [0.431, 9.416, 18.525], [4.728, 1.75, 16.52], [2.914, 7.679, 22.643], [3.241, 2.434, 20.83], [6.802, 6.817, 14.887], [8.492, 9.433, 20.831], [9.148, 1.088, 17.038], [2.916, 4.181, 22.644], [1.056, 10.283, 13.998], [9.605, 0.683, 21.118], [5.338, 9.376, 16.945], [1.936, 6.594, 16.968], [3.857, 9.705, 13.623], [4.355, 0.683, 21.118], [5.723, 0.686, 22.591], [0.521, 5.937, 20.636], [8.492, 2.433, 20.829], [5.723, 7.685, 22.594], [1.386, 0.952, 15.726], [0.52, 9.435, 20.635], [6.406, 9.536, 14.592], [7.341, 1.695, 17.817], [7.02, 5.931, 22.22], [5.77, 9.435, 20.636], [2.072, 8.184, 18.164], [9.741, 7.719, 18.881], [8.166, 4.181, 22.643], [5.558, 2.495, 18.105], [1.642, 7.994, 12.431], [9.761, 0.946, 13.142], [7.262, 3.228, 14.33], [1.862, 2.511, 18.87], [4.532, 7.736, 18.997], [0.296, 3.966, 15.611], [10.032, 5.3, 10.902], [2.087, 2.275, 14.406], [3.481, 2.557, 11.378], [4.711, 0.682, 18.99], [3.164, 3.88, 13.183], [5.543, 7.94, 13.245], [2.628, 0.84, 12.606], [7.076, 10.129, 18.916], [9.58, 0.467, 18.981], [0.634, 2.28, 17.092]]}, "run_times": ["melt and quench of 2 cells with the learned potential PET-MAD, 64 runs (160 atoms): 2,224 to 5,007 s each on 4 vCPUs (AMD EPYC, Intel Xeon).", "r²SCAN relaxation, 128 runs (160 atoms): 94 to 841 s each on 16 vCPUs (AMD EPYC, Intel Xeon).", "HSE06 single point, 4 runs (160 atoms): 440 to 697 s each on 16 vCPUs (AMD EPYC, Intel Xeon)."]}